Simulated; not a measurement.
{"material": "CaCu5", "structure_type": "space group P6/mmm", "space_group": "P6/mmm (191)", "method": "Plane-wave PAW DFT, on a perfect, fully ordered crystal. r²SCAN, PBEsol and RPBE each relaxed it at 0 K within its space group, and searched its primitive cell for a lower electronic or magnetic state. Each keeps its own lattice. The main method is r²SCAN, whose lattice and moments any further method takes, with no such search. Spin–orbit coupling is left out unless it's named. The linearised Boltzmann equation was solved with harmonic phonons and their couplings from density-functional perturbation theory. It leaves out thermal expansion, anharmonicity, defects, and scattering by other electrons or by spins. A mean resistivity is that of the mean conductivity. A mean free path is the Fermi surface's ρλ over the resistivity, unless it's weighted by the current.", "lab_check": "This method missed its lab check. At room temperature the main method differed from the measured phonon-limited resistivities of 10 compounds by a factor of 1.6 on average (7 too low). Studies of one compound can differ by 70%. It differed from 16 less certain values, most of which include defects' resistance, by a factor of 1.9 on average (15 too low).", "conventional_cell_by_method": {"r²SCAN": {"a_A": 5.0483, "c_A": 4.0021}, "PBEsol": {"a_A": 5.0124, "c_A": 3.9924}, "RPBE": {"a_A": 5.184, "c_A": 4.1117}}, "primitive_cell_in_r²SCAN": {"vectors_A": [[5.0483, 0.0, 0.0], [-2.5242, 4.372, 0.0], [0.0, 0.0, 4.0021]], "fractional_sites": [["Ca", 0.0, 0.0, 0.0], ["Cu", 0.3333, 0.6667, 0.0], ["Cu", 0.6667, 0.3333, 0.0], ["Cu", 0.5, 0.0, 0.5], ["Cu", 0.0, 0.5, 0.5], ["Cu", 0.5, 0.5, 0.5]]}, "by_method": {"r²SCAN": {"resistivity_uohm_cm": {"295 K": {"along a": 7.24, "along c": 3.81, "mean": 5.57}, "373 K": {"along a": 9.3, "along c": 4.89, "mean": 7.15}, "673 K": {"along a": 17.2, "along c": 9.04, "mean": 13.2}}, "at_295_K": {"mean_free_path_nm": {"along a": 17.1, "along c": 17.5}, "current_weighted_mean_free_path_nm": {"along a": 19.3, "along c": 17.8}}, "on_the_0_K_Fermi_surface": {"electron_phonon_coupling": 0.216, "transport_coupling": {"along a": 0.201, "along c": 0.228}, "log_mean_phonon_meV": 15.2, "squared_plasma_energy_eV2": {"along a": 31.0, "along c": 67.2}}}, "PBEsol": {"resistivity_uohm_cm": {"295 K": {"along a": 6.27, "along c": 3.76, "mean": 5.13}, "373 K": {"along a": 8.16, "along c": 4.83, "mean": 6.63}, "673 K": {"along a": 15.6, "along c": 8.89, "mean": 12.5}}, "at_295_K": {"mean_free_path_nm": {"along a": 18.3, "along c": 17.8}, "current_weighted_mean_free_path_nm": {"along a": 20.2, "along c": 18.2}}, "on_the_0_K_Fermi_surface": {"electron_phonon_coupling": 0.2, "transport_coupling": {"along a": 0.183, "along c": 0.215}, "log_mean_phonon_meV": 15.5, "squared_plasma_energy_eV2": {"along a": 32.7, "along c": 63.4}}}, "RPBE": {"resistivity_uohm_cm": {"295 K": {"along a": 7.78, "along c": 3.74, "mean": 5.72}, "373 K": {"along a": 9.97, "along c": 4.79, "mean": 7.33}, "673 K": {"along a": 18.4, "along c": 8.89, "mean": 13.6}}, "at_295_K": {"mean_free_path_nm": {"along a": 16.9, "along c": 18.7}, "current_weighted_mean_free_path_nm": {"along a": 19.0, "along c": 18.6}}, "on_the_0_K_Fermi_surface": {"electron_phonon_coupling": 0.208, "transport_coupling": {"along a": 0.194, "along c": 0.204}, "log_mean_phonon_meV": 14.0, "squared_plasma_energy_eV2": {"along a": 28.2, "along c": 61.8}}}}, "mean_resistivity_at_295_K": {"range_across_methods_as_percent_of_their_mean": 11.0, "over_copper's_in_the_same_functional": {"r²SCAN": 3.36, "PBEsol": 3.17, "RPBE": 3.07}}, "convergence_in_r²SCAN_at_295_K": {"meshes": {"electrons": [12, 12, 16], "phonons": [3, 3, 4], "scattering": [12, 12, 16]}, "compared_with": "only a scattering mesh of half the divisions", "largest_change_of_the_resistivity_along_an_axis_percent": -2.0}, "run_times": ["r²SCAN relaxation of the crystal, with a search for lower electronic states, in the DFT code (6 atoms): 67 s on 32 vCPUs (AMD EPYC 9755).", "PBEsol relaxation of the crystal, with a search for lower electronic states, in the DFT code (6 atoms): 28 s on 32 vCPUs (AMD EPYC).", "RPBE relaxation of the crystal, with a search for lower electronic states, in the DFT code (6 atoms): 30 s on 32 vCPUs (AMD EPYC).", "r²SCAN phonons and phonon-limited resistivity, in the DFT code, 2 runs (6 atoms): 131 to 167 s each on one H100.", "PBEsol phonons and phonon-limited resistivity, in the DFT code, 2 runs (6 atoms): 190 to 201 s each on one H100.", "RPBE phonons and phonon-limited resistivity, in the DFT code, 2 runs (6 atoms): 136 to 143 s each on one H100."]}